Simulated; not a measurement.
{"formula": "AgHgInBr4", "space_group": "C2/m", "property": "relaxed structure and formation energy", "method": {"name": "r²SCAN+rVV10", "program": "our DFT code", "known_error": "On layered crystals in our tests, it missed measured formation enthalpies by 0.08 eV per atom and volumes by 1.9% on average. Its competing phases and elements may have used any of our builds. Put on one zero, their energies agreed within 0.13 meV per atom in nine of ten, but about one magnetic run in fifty ended in another state."}, "notes": ["The values with spin–orbit coupling rest on a further run, with no atom moved. All the others leave it out. In our tests on six compounds, our DFT code and VASP differed by 0.01 eV per atom on average in the coupling's effect on the formation energy.", "The hull is built from a list of measured and predicted phases of these elements, in the same method. Most of those were relaxed by a learned potential and then loosely by DFT, which in a few left the potential's cell as it was.", "In our tests the cohesive energies of 22 transition metals missed by 0.4 eV per atom on average, and a compound carries its elements' errors in proportion.", "A label such as Br1 counts that element's sites, in the structure's order.", "Our list of phases has no other structure of this formula, so none was compared.", "r²SCAN+rVV10 puts Cu's and Ag's filled d levels too high, so such a compound's gap is typically 1 to 2 eV too narrow, and can close."], "caution": "Some of these results are doubtful; see the notes after them.", "structure": {"cell": {"a": 11.702, "b": 7.785, "c": 12.678, "beta": 131.48}, "sites": [["Ag", "4i", 0.1562, 0, 0.1066], ["Hg", "4i", 0.0343, 0, 0.8337], ["In", "4i", 0.2914, 0, 0.7046], ["Br", "4i", 0.2563, 0, 0.4873], ["Br", "4i", 0.5746, 0, 0.9097], ["Br", "8j", 0.3504, 0.2546, 0.2912]], "relaxed_in": "r²SCAN+rVV10", "before_relaxation": {"source": "a calculated one from the Alexandria database", "space_group": "C2/m", "cell": {"a": 14.197, "b": 8.268, "c": 11.247, "beta": 112.76}, "sites": [["Ag", "4i", 0.162, 0, 0.2674], ["Hg", "4i", 0.055, 0, 0.8755], ["In", "4i", 0.3001, 0, 0.6979], ["Br", "4i", 0.1369, 0, 0.4904], ["Br", "4i", 0.4635, 0, 0.6655], ["Br", "8j", 0.2235, 0.2581, 0.1703]]}}, "values": {"formation_energy_eV_per_atom": -0.638, "energy_above_hull_meV_per_atom": 78, "cohesive_energy_eV_per_atom": 2.42, "band_gap_eV": 2.07, "gap_is_direct": false, "least_direct_gap_eV": 2.35, "density_g_per_cm3": 5.7, "volume_Å3_per_atom": 30.9, "magnetic_order": "none", "formation_energy_with_spin_orbit_eV_per_atom": -0.628, "band_gap_with_spin_orbit_eV": 2.03, "least_direct_gap_with_spin_orbit_eV": 2.31, "dimensions_of_bonding": 2, "is_polar": false, "nearest_neighbours_Å": {"In–Br": 2.5, "Ag–Hg": 2.73}, "neighbours": {"Ag": "2 Hg at 2.73 and 2.79 Å, 3 Br (2 at 2.74 and 1 at 3.29 Å) and 1 Ag at 2.75 Å", "Hg": "2 Ag at 2.73 and 2.79 Å (60° apart) and 3 Br (1 at 3.13 and 2 at 3.29 Å) [HgBr₃, with angles of 71 and 79°; 1 more Br at 3.44 Å]", "In": "4 Br (1 at 2.50, 1 at 2.52 and 2 at 2.55 Å) [InBr₄ tetrahedron, angles 97 to 114°]", "Br1": "1 In at 2.50 Å and 1 Hg at 3.13 Å (In–Br–Hg 133°)", "Br2": "1 In at 2.52 Å and 1 Ag at 3.29 Å (In–Br–Ag 127°)", "Br3": "1 In at 2.55 Å, 1 Ag at 2.74 Å (In–Br–Ag 112°) and 1 Hg at 3.29 Å"}, "lowest_mixture_of_other_formulas": [{"formula": "InBr3", "space_group": "C2/m", "share_of_atoms": 0.571, "formation_energy_eV_per_atom": -1.007, "structure_is_from": "the Materials Project"}, {"formula": "HgBr", "space_group": "I4/mmm", "share_of_atoms": 0.286, "formation_energy_eV_per_atom": -0.492, "structure_is_from": "the Materials Project"}, {"formula": "Ag", "share_of_atoms": 0.143}], "energy_above_that_mixture_meV_per_atom": 78}, "notes_on_the_results": {"notes": ["DFT reaches this structure both by itself and after a learned potential has taken the relaxation's first steps. No distortion of lower symmetry was looked for, except any that an order of spins or orbitals brings, so the crystal may be unstable against one.", "The crystal's relaxation moved far from the starting structure.", "Through its 3 Br, Ag shares corners with 2 Hg and 3 In. Through its 3 Br, Hg shares an edge with 1 In, and corners with 2 Ag and 1 In. Through its 4 Br, In shares an edge with 1 Hg, and corners with 3 Ag and 1 Hg.", "The strongest bonds, judged by their lengths, form layers, and the shortest contact between those is Hg–Br at 3.29 Å.", "The formation energy is relative to fcc Ag, solid Hg, fcc In and solid Br₂.", "No moments survive from a start with parallel spins.", "The band gap is indirect, from a point near k = (0.9, 0.27, −0.2) to a point near k = (0.26, 0, 0.12). The least direct gap lies at a point near k = (0.35, 0, 0.07). Here k is in the reciprocal axes of the conventional cell."]}, "run_times": {"relaxation_and_ground_state": ["The learned potential PET-MAD, first guess at the structure, which DFT may not use (14 atoms): 16 s on 4 vCPUs (Intel Xeon).", "Our DFT code, r²SCAN+rVV10 single point, 3 runs (14 atoms, 18 k-points): from 10 s to 23 s (spin-polarised) on 4 vCPUs (Intel Xeon), summing to 49 s.", "Our DFT code, r²SCAN+rVV10 relaxation, 5 runs (14 atoms): from 7 s (24 k-points, 4 steps) to 37 s (15 k-points, 19 steps) on 16 vCPUs, summing to 87 s.", "Our DFT code, r²SCAN+rVV10 single point with band energies, 3 runs (14 atoms, 24 k-points): from 6 s (bands at 43 k-points) to 39 s (bands at 35 k-points) on 16 vCPUs, summing to 56 s.", "Our DFT code, r²SCAN+rVV10 single point with band energies (14 atoms, 24 k-points, bands at 15 k-points): 16 s on 4 vCPUs (Intel Xeon).", "Our DFT code, r²SCAN+rVV10+SOC single point with band energies (14 atoms, 18 k-points, bands at 12 k-points): 22 s on 16 vCPUs (Intel Xeon).", "Together these used 49 vCPU-minutes."]}}